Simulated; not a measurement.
{"material": "GaN with Mg on 8.33% of the cation sites and Hf on 8.33% of the cation sites, as a (0001) film at +2% biaxial strain", "series": ["GaN with 4 Mg on cation sites and 4 X on cation sites, in a cell of 48 formula units, as a film at +2% strain: the element X changes", "GaN with 4 Mg on cation sites and 4 Hf on cation sites, in a cell of 48 formula units, as a film: the strain changes", "GaN with 4 X on cation sites and 4 Hf on cation sites, in a cell of 48 formula units, as a film at +2% strain: the element X changes", "GaN with n Mg on cation sites and n Hf on cation sites, in a cell of 48 formula units, as a film at +2% strain: the number n changes"], "method": "Plane-wave PAW DFT in our DFT code, with static nuclei, in a neutral periodic cell of 48 formula units, Ga40Mg4Hf4N48. Structures were searched with the learned potential PET-MAD, which also proposed the steps, and relaxed on r²SCAN+rVV10's forces at the k-point (¼, ¼, ¼). Values in r²SCAN, PBEsol and LDA are each relaxed again in that functional, on its own lattice, and HSE06's are single points on the r²SCAN+rVV10 structures. Energies, gaps and charges are taken on four k-points that include Γ, after a search for lower electronic states, which also tries spin in the main method, and in the others if the gap is narrow. A gap is between the last filled and the first empty level there, a defect's included. The smooth cutoff is centred at 570 eV, or 510 eV in HSE06. The film is a bulk cell with no surfaces, whose plane is held at this strain from the same composition's stress-free wurtzite phase (positive is tensile). Its height is free. The cations are in one fixed quasi-random arrangement. Coordinations are Hoppe's effective ones, with their weighted bond lengths. The dopants' and vacancies' sites aren't searched again in the reversed state, so it can differ in energy. Uniform reversal is a climbing elastic band on which the columns of atoms along c are held in step. The atoms are otherwise free. A barrier is its top over the starting state. That top wasn't tested for a second unstable direction, so a lower way may lie beside it. The polarisation is half the charge that a reversal moves along c, by Berry phases. Those phases, and the images' and the reversed state's energies, are at (¼, ¼, ¼). The steepest slope is the field along c at which the band's own path would run downhill throughout. Nothing is relaxed in a field, so it only estimates the intrinsic coercive field. Real films switch by nuclei and moving walls, at lower fields. The free path holds no atoms, and its barrier depends on the cell's size. It was searched with PET-MAD, on which its way between the saddles rests. The other methods have only the saddle that is highest in the main one.", "known_errors": ["The checks against measurements give mean differences, for r²SCAN+rVV10 unless another method is named. Our marks were set beforehand. A value's is in brackets, and changes between compositions or stresses have to be within 50% of their size, with 80% going the right way.", "The polarisation, against the remanent one of AlScN, AlBN, AlYN, AlGdN, GaScN and ZnMgO films: 7% off on 15 values (mark 10%); the changes are 37% off; 6 of 6 go the right way. This met our marks.", "The steepest slope of a uniform reversal's energy against its polarisation, in stress-free cells, against alloy films' coercive fields: 4.0 times as large on 9 values (mark 50%). This missed our marks. In clamped AlScN it's 6 times. Films switch by nuclei and moving walls.", "That slope's relative changes, against those of coercive fields: the changes are 39% off; 12 of 14 go the right way. This met our marks.", "Barriers have no measured values. Other dopants weren't checked, nor the effects of vacancies.", "VASP's r²SCAN+rVV10 differs by 1% on 6 barriers (of 228 meV per formula unit on average).", "In undoped crystals, on 24 barriers (of 409 meV per formula unit on average), the differences from the RPA are 3% for r²SCAN+rVV10, 4% for r²SCAN, 8% for PBEsol, 4% for LDA and 2% for HSE06.", "The free path is searched twice, the second time harder, and the lower sound one is kept. ", "Our DFT code warns that the Berry phases' mesh is coarse, but 2×2×4 k-points changed 7 polarisations by 0.2% at most.", "Another quasi-random arrangement of the dopants changed 12 uniform barriers by 4% on average, and 19 meV per formula unit at most."], "starting_state": {"r²SCAN+rVV10": {"a_A": 3.293, "c_A": 5.12, "c_over_a": 1.555, "mean_u": 0.3868, "least_and_most_buckling_of_a_column_A": [0.4, 0.63], "volume_per_cation_site_A3": 24.04, "by_element": {"Ga": {"coordination": 4.0, "bond_A": 1.968, "bader_charge_e": 1.65}, "Mg": {"coordination": 4.0, "bond_A": 2.084, "bader_charge_e": 1.7}, "Hf": {"coordination": 4.0, "bond_A": 2.057, "bader_charge_e": 2.35}, "N": {"coordination": 3.9, "bond_A": 1.983, "bader_charge_e": -1.71}}, "mean_stress_in_the_plane_GPa": 7.2}, "gap_eV": {"r²SCAN+rVV10": 2.06, "HSE06": 2.89}}, "uniform_reversal": {"by the layered hexagonal structure": {"motion": "Each buckled layer flattens, and buckles the other way.", "barrier_meV_per_formula_unit": {"r²SCAN+rVV10": 342.7, "r²SCAN": 345.9, "PBEsol": 325.3, "LDA": 338.5, "HSE06": 351.7}, "polarisation_uC_per_cm2": {"r²SCAN+rVV10": 118.0, "r²SCAN": 117.9, "PBEsol": 117.8, "LDA": 119.9}, "steepest_slope_as_a_field_there_and_back_MV_per_cm": {"r²SCAN+rVV10": [28.3, 28.0], "r²SCAN": [28.6, 28.2], "PBEsol": [26.8, 26.5], "LDA": [28.2, 27.9]}, "reversed_state's_energy_meV_per_formula_unit": {"r²SCAN+rVV10": 2.1, "r²SCAN": 2.2, "PBEsol": 2.1, "LDA": 2.0}, "r²SCAN+rVV10": {"anions'_mean_travel_against_the_cations_A": 1.157, "effective_charge_of_an_anion_over_that_travel_e": -3.06, "images": {"charge_switched_uC_per_cm2": [0.0, 7.6, 21.2, 40.3, 61.8, 87.3, 117.3, 147.1, 173.3, 195.7, 214.6, 228.3, 236.1], "energy_meV_per_formula_unit": [0.0, 16.1, 64.3, 142.3, 229.9, 308.4, 343.0, 308.9, 228.4, 137.7, 62.5, 16.8, 2.1], "largest_force_left_eV_per_A": 0.03}}, "top": {"r²SCAN+rVV10": {"a_A": 3.293, "c_A": 4.791, "c_over_a": 1.455, "mean_u": 0.4993, "least_and_most_buckling_of_a_column_A": [-0.01, 0.01], "volume_per_cation_site_A3": 22.5, "by_element": {"Ga": {"coordination": 3.3, "bond_A": 1.903, "bader_charge_e": 1.69}, "Mg": {"coordination": 3.8, "bond_A": 2.037, "bader_charge_e": 1.71}, "Hf": {"coordination": 4.2, "bond_A": 2.051, "bader_charge_e": 2.36}, "N": {"coordination": 3.4, "bond_A": 1.923, "bader_charge_e": -1.75}}, "mean_stress_in_the_plane_GPa": -8.7}, "gap_eV": {"r²SCAN+rVV10": 1.88, "HSE06": 2.68}}}}, "lowest_free_path_found": {"search": "PET-MAD relaxed 10 paths, towards 1 reversed state. The one that was kept, by its r²SCAN+rVV10 top, began as the route by the layered hexagonal structure, taken by single columns. It has 18 high summits in PET-MAD, of which r²SCAN+rVV10 refined 1.", "barrier_meV_per_formula_unit": {"r²SCAN+rVV10": 93.7, "r²SCAN": 89.0, "PBEsol": 87.6, "LDA": 93.3, "HSE06": 87.3}, "r²SCAN+rVV10": {"barrier_eV_per_cell": 4.5, "barrier_over_the_lowest_uniform_one": 0.27, "columns_at_the_top": {"under a fifth of the way": 8, "on their way": 1, "over four fifths of the way": 15}}, "top": {"r²SCAN+rVV10": {"a_A": 3.293, "c_A": 5.187, "c_over_a": 1.575, "mean_u": 0.5361, "least_and_most_buckling_of_a_column_A": [-0.66, 0.6], "volume_per_cation_site_A3": 24.35, "by_element": {"Ga": {"coordination": 3.9, "bond_A": 1.961, "bader_charge_e": 1.65}, "Mg": {"coordination": 3.9, "bond_A": 2.073, "bader_charge_e": 1.7}, "Hf": {"coordination": 4.0, "bond_A": 2.051, "bader_charge_e": 2.35}, "N": {"coordination": 3.9, "bond_A": 1.976, "bader_charge_e": -1.72}}, "mean_stress_in_the_plane_GPa": 5.4}, "gap_eV": {"r²SCAN+rVV10": 1.9, "HSE06": 2.72}}}, "changes": {"from": "GaN with Mg on 8.33% of the cation sites and Hf on 8.33% of the cation sites, as a (0001) film at 0% biaxial strain", "the barrier to uniform reversal by the layered hexagonal structure, in meV per formula unit": {"r²SCAN+rVV10": -96.6, "r²SCAN": -90.1, "PBEsol": -92.4, "LDA": -98.7, "HSE06": -91.4, "methods_agree_on_the_sign": "yes"}, "the barrier on the lowest free path found, in meV per formula unit": {"r²SCAN+rVV10": -10.0, "r²SCAN": -8.8, "PBEsol": -9.4, "LDA": -10.4, "HSE06": -8.0, "methods_agree_on_the_sign": "yes"}, "the polarisation that reverses by the layered hexagonal structure, in μC/cm²": {"r²SCAN+rVV10": -8.7, "r²SCAN": -8.3, "PBEsol": -8.6, "LDA": -9.0, "methods_agree_on_the_sign": "yes"}}, "r²SCAN+rVV10_structure_at_the_top_by_the_layered_hexagonal_structure": {"cell_A": [[9.879, 0.0, 0.0], [0.0, 11.408, 0.0], [0.0, 0.0, 9.582]], "fractional_positions": {"Ga": "0.0050 0.9990 0.9714; 0.1689 0.2451 0.9710; 0.0008 0.1632 0.2195; 0.1670 0.4115 0.2154; 0.9934 0.9984 0.4725; 0.1609 0.2465 0.4728; 0.9991 0.1661 0.7242; 0.1632 0.4109 0.7273; 0.0034 0.5013 0.9669; 0.1660 0.7559 0.9509; 0.0048 0.6718 0.2212; 0.1660 0.9225 0.2379; 0.9964 0.5005 0.4775; 0.1630 0.7529 0.4914; 0.9997 0.6667 0.7227; 0.1642 0.9224 0.7070; 0.3311 0.0001 0.9706; 0.4959 0.2486 0.9556; 0.3335 0.1676 0.2367; 0.4958 0.4058 0.2147; 0.5063 0.2463 0.4883; 0.3320 0.1631 0.7080; 0.3322 0.4982 0.9560; 0.4984 0.7530 0.9496; 0.4984 0.9270 0.2221; 0.5039 0.7552 0.4941; 0.5020 0.9227 0.7218; 0.8341 0.2505 0.9643; 0.6633 0.1628 0.2050; 0.6704 0.9988 0.4728; 0.8304 0.2452 0.4791; 0.6672 0.1626 0.7375; 0.8367 0.4164 0.7234; 0.6650 0.5004 0.9529; 0.8386 0.7494 0.9665; 0.8355 0.9212 0.2052; 0.6691 0.4993 0.4924; 0.8359 0.7536 0.4781; 0.6734 0.6709 0.7229; 0.8345 0.9190 0.7384", "Mg": "0.3351 0.0008 0.4730; 0.5019 0.4130 0.7297; 0.3323 0.6692 0.7248; 0.6650 0.9988 0.9710", "Hf": "0.3295 0.6689 0.2158; 0.3321 0.4948 0.4871; 0.8339 0.4137 0.2212; 0.6663 0.6705 0.2221", "N": "0.0005 0.0014 0.2199; 0.1641 0.2478 0.2196; 0.9962 0.1644 0.4738; 0.1529 0.4112 0.4692; 0.9980 0.0023 0.7234; 0.1650 0.2472 0.7235; 0.9992 0.1670 0.9693; 0.1675 0.4146 0.9724; 0.0099 0.5064 0.2193; 0.1610 0.7591 0.2210; 0.9990 0.6649 0.4744; 0.1572 0.9154 0.4722; 0.0000 0.4991 0.7244; 0.1596 0.7557 0.7209; 0.0039 0.6657 0.9687; 0.1678 0.9176 0.9723; 0.3311 0.0035 0.2259; 0.5000 0.2450 0.2206; 0.3326 0.1778 0.4725; 0.5113 0.4124 0.4763; 0.3316 0.9987 0.7174; 0.5004 0.2401 0.7227; 0.3329 0.1655 0.9717; 0.4979 0.4181 0.9666; 0.3329 0.4900 0.2326; 0.4978 0.7632 0.2210; 0.3343 0.6736 0.4627; 0.5091 0.9154 0.4758; 0.3240 0.4964 0.7077; 0.5094 0.7520 0.7222; 0.3317 0.6642 0.9793; 0.4909 0.9136 0.9673; 0.6681 0.9994 0.2171; 0.8331 0.2403 0.2201; 0.6687 0.1636 0.4713; 0.8324 0.4150 0.4607; 0.6710 0.9995 0.7257; 0.8328 0.2526 0.7230; 0.6668 0.1755 0.9703; 0.8344 0.4196 0.9834; 0.6543 0.4944 0.2196; 0.8429 0.7551 0.2213; 0.6687 0.6650 0.4615; 0.8326 0.9152 0.4701; 0.6772 0.5058 0.7251; 0.8361 0.7519 0.7228; 0.6667 0.6673 0.9826; 0.8422 0.9125 0.9726"}}, "run_times": ["one route's r²SCAN+rVV10 relaxations and elastic bands in our DFT code, with starts and steps from PET-MAD (96 atoms): 711 s on 8 vCPUs (AMD EPYC 9755).", "a search for paths with PET-MAD, and its r²SCAN+rVV10 saddles in our DFT code, 2 runs (96 atoms): 2,946 to 6,464 s each on 16 vCPUs (AMD EPYC 9755).", "r²SCAN+rVV10 single points in our DFT code, with a search for lower electronic states and Bader charges (96 atoms): 626 s on 8 vCPUs (AMD EPYC 9755).", "the phases, bands and saddle relaxed again in r²SCAN, in our DFT code, with steps from PET-MAD (96 atoms): 748 s on 8 vCPUs (AMD EPYC 9755).", "r²SCAN single points in our DFT code, with a search for lower electronic states (96 atoms): 308 s on 8 vCPUs (AMD EPYC 9755).", "the phases, bands and saddle relaxed again in PBEsol, in our DFT code, with steps from PET-MAD (96 atoms): 419 s on 8 vCPUs (AMD EPYC 9755).", "PBEsol single points in our DFT code, with a search for lower electronic states (96 atoms): 99 s on 8 vCPUs (AMD EPYC 9755).", "the phases, bands and saddle relaxed again in LDA, in our DFT code, with steps from PET-MAD (96 atoms): 478 s on 8 vCPUs (AMD EPYC 9755).", "LDA single points in our DFT code, with a search for lower electronic states (96 atoms): 76 s on 8 vCPUs (AMD EPYC 9755).", "HSE06 single points in our DFT code, with a search for lower electronic states (96 atoms): 34 s on one H100.", "r²SCAN+rVV10 single points in our DFT code, with a search for lower electronic states and Berry phases (96 atoms): 777 s on 8 vCPUs (AMD EPYC 9755).", "r²SCAN single points in our DFT code, with a search for lower electronic states and Berry phases (96 atoms): 785 s on 8 vCPUs (AMD EPYC 9755).", "PBEsol single points in our DFT code, with a search for lower electronic states and Berry phases (96 atoms): 229 s on 8 vCPUs (AMD EPYC 9755).", "LDA single points in our DFT code, with a search for lower electronic states and Berry phases (96 atoms): 186 s on 8 vCPUs (AMD EPYC 9755)."]}